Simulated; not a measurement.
{"formula": "TiNiSb", "space_group": "F-43m", "property": "relaxed structure and ground state", "method": {"name": "PBE+D3", "program": "dft", "in_general": "The crystal is relaxed with density functional theory in a plane-wave PAW code, using PBE+D3, with spin. That is PBE, a GGA functional, with the D3(BJ) correction for dispersion forces. DFT starts from a learned potential's guess (PET-MAD or PET-OMat) where that lies near the starting structure, and from the starting structure too where the guess goes far. A few collinear magnetic orders are tried wherever a moment survives, and the relaxation keeps the starting symmetry unless such an order lowers it. All this is at 0 K, for perfectly ordered crystals, without zero-point energy, spin–orbit coupling or a Hubbard U."}, "structure": {"cell": {"a": 5.873}, "sites": [["Ti", "4a", 0, 0, 0], ["Ni", "4c", 0.25, 0.25, 0.25], ["Sb", "4b", 0.5, 0.5, 0.5]], "relaxed_in": "PBE+D3", "starting_structure": "a measured one from the Crystallography Open Database", "before_relaxation": {"space_group": "F-43m", "cell": {"a": 5.878}, "sites": [["Ti", "4a", 0, 0, 0], ["Ni", "4c", 0.25, 0.25, 0.25], ["Sb", "4b", 0.5, 0.5, 0.5]]}}, "values": {"volume_Å3_per_atom": 16.88, "density_g_per_cm3": 7.49, "formation_energy_eV_per_atom": -0.525, "band_gap_eV": 0.0, "magnetic_order": "none"}, "measured": ["Measured at an unlisted temperature: a = 5.878 Å (Acta Physica Polonica, A 44, 147, 1973; COD 1539550). The relaxed volume is 0.2% smaller."], "notes_on_the_results": {"notes": ["Relaxed TiNiSb: space group F-43m, 3 atoms in the primitive cell, 16.88 Å³ per atom, 7.49 g/cm³", "Neighbours: Ti has 4 Ni at 2.54 Å and 6 Sb at 2.94 Å. Ni has 4 Ti at 2.54 Å and 4 Sb at 2.54 Å. Sb has 4 Ni at 2.54 Å and 6 Ti at 2.94 Å.", "Formation energy: −0.525 eV per atom, from ω-Ti (space group P6/mmm; PBE+D3 puts this form 15 meV per atom lower than hcp Ti), ferromagnetic fcc Ni (space group Fm-3m) and rhombohedral Sb (space group R-3m).", "Magnetism: no moments. No lower state came from starting with parallel or opposed spins.", "Band gap (PBE+D3): none, so it is a metal. The density of states at the Fermi level, averaged over about 0.1 eV, is 1.06 per eV per atom."]}, "run_times": {"this_calculation": ["PBE+D3 single point, 12 runs: from 1 s (3 atoms, 9×9×9 k-mesh, light settings) to 23 s (6 atoms, 432 k-points, spin-polarised, light settings) on 4 vCPUs, summing to 2.1 min.", "PBE+D3 relaxation, 2 runs (3 atoms): 9 s (9×9×9 k-mesh, 5 steps) and 13 s (16×16×16 k-mesh, 3 steps) on 4 vCPUs (AMD EPYC).", "PBE+D3 single point with band energies (3 atoms, 1,024 k-points, bands at 145 k-points): 8 s on 4 vCPUs (AMD EPYC).", "s-dftd3, D3 dispersion energies at several volumes (3 atoms): 1 s on 4 vCPUs (AMD EPYC).", "Together these used 10 vCPU-minutes."]}}